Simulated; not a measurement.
{"formula": "Zr2Co2Ag", "space_group": "P4/mbm", "property": "electric field gradients and quadrupole couplings", "method": {"name": "r²SCAN", "program": "dft", "known_error": "In our tests on 74 crystals, none a known magnet or with a U, 83 quadrupole couplings lay typically 10% from the measured ones, but small ones can be far off, and in four salts with nearly degenerate d orbitals Fe's Mössbauer splittings were mostly 1.6 to 3 times too large."}, "notes": ["The gradients are for atoms at rest. Vzz is the tensor's principal value of largest size. A coupling is the size of eQVzz/h, for the isotope's tabulated quadrupole moment Q (Stone, IAEA, INDC(NDS)-0833, 2021).", "The gradients are those of the magnetic state, whose order, uneven filling of the orbitals or slight distortion can give a site a gradient or an asymmetry that the structure's symmetry forbids. Where it makes a site's atoms differ, the largest is given. An NQR line leaves out the hyperfine field of that order, which would split it.", "The remaining notes are on the crystal's structure and ground state.", "r²SCAN puts the magnetic metals Cr, Fe and Co too low in energy beside many of their compounds, so one that has been made can seem unstable, most of all where that element is among its competing phases.", "r²SCAN can give a metal moments that are too large, or that the real one lacks, and can choose the wrong order."], "caution": "Some of these results are doubtful; see the notes after them.", "structure": {"cell": {"a": 7.129, "c": 3.283}, "sites": [["Zr", "4g", 0.1751, 0.6751, 0], ["Co", "4h", 0.3808, 0.8808, 0.5], ["Ag", "2b", 0, 0, 0.5]], "relaxed_in": "r²SCAN", "starting_structure": "a calculated one from the Alexandria database"}, "values": {"sites": {"Zr": {"Vzz_1e21_V_per_m2": 6.15, "asymmetry": 0.47, "isotope": "91Zr", "quadrupole_coupling_size_MHz": 26.2, "highest_NQR_line_MHz": 7.55}, "Co": {"Vzz_1e21_V_per_m2": -2.79, "asymmetry": 0.82, "Vzz_axis": "at right angles to c (towards a neighbouring Co)", "isotope": "59Co", "quadrupole_coupling_size_MHz": 28.4, "highest_NQR_line_MHz": 5.64}, "Ag": {"Vzz_1e21_V_per_m2": 12.4, "asymmetry": 0.0}}}, "ground_state": {"method": "r²SCAN", "program": "dft", "energy_above_hull_meV_per_atom": 94, "magnetic_order": "antiferromagnetic"}, "notes_on_the_results": {"notes": ["By Löwdin's projections, Co's d orbitals hold 7.83 electrons, and dxy + dx²−y² − (dxz + dyz)/2 − dz² is +0.01, with z along the axis of Vzz. These counts move charge from anions to cations, so they compare only between sites with like neighbours, and to about 0.03 electron. A positive imbalance makes Vzz more positive, but uneven p orbitals, which aren't counted, often outweigh it.", "At Zr and Ag, a coarser mesh of k-points may change the gradient by up to a quarter, or by 0.04 × 10²¹ V/m² where it is small.", "Where the asymmetry is near 1, Vzz's sign and axis say little."]}, "run_times": {"this_property": ["r²SCAN single point with electric field gradients, 2 runs (10 atoms, spin-polarised): 66 s (1,100 k-points) and 87 s (2,304 k-points) on 16 vCPUs (AMD EPYC).", "r²SCAN single point (10 atoms, 500 k-points, spin-polarised): 65 s on 16 vCPUs (Intel Xeon).", "Together these used 58 vCPU-minutes."]}}